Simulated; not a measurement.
{"formula": "PbSe", "space_group": "Fm-3m", "property": "the elastic constants, and the bulk, shear and Young's moduli, in HSE06", "method": {"name": "small strains in HSE06, starting from the crystal as relaxed in HSE06", "program": "dft", "run_in": "HSE06", "as_run": ["The DFT code strained the relaxed crystal in HSE06. Its stresses are corrected for a coarse k-mesh by runs of r²SCAN."], "in_general": "The crystal is relaxed in HSE06, with D3 dispersion if its ground state is in HSE06+D3 or has layers, chains or molecules, and strained slightly along each independent direction, in its magnetic order. Each cell's atoms are relaxed on a coarse k-mesh, and r²SCAN's change of stress on a fine one corrects for that, except in magnetic, correlated or nearly gapless insulators. The moduli are Hill's means at 0 K. The DFT code relaxes the crystal and each strained cell's atoms, and gives the stresses. Our own scripts combine them and fit the constants."}, "notes": ["The DFT code strained the relaxed crystal in HSE06. Its stresses are corrected for a coarse k-mesh by runs of r²SCAN."], "values": {"bulk_modulus_in_HSE06_in_GPa": 51, "shear_modulus_in_HSE06_in_GPa": 30, "Young's_modulus_in_HSE06_in_GPa": 76}, "structure": {"cell": {"a": 6.168}, "sites": [["Pb", "4a", 0, 0, 0], ["Se", "4b", 0.5, 0.5, 0.5]], "relaxed_in": "HSE06", "starting_structure": "a measured one from the Crystallography Open Database"}, "notes_on_the_results": {"notes": ["Elastic constants in GPa (atoms relaxed under strains of about 1%): C₁₁ = 128, C₁₂ = 13.2, C₄₄ = 19.0.", "A polycrystal, by Hill's mean: bulk modulus 51.3 GPa, shear modulus 30.1 GPa, Young's modulus 75.6 GPa, Poisson's ratio 0.25.", "Held at the hybrid's lattice and not its own, and with its atoms relaxed, r²SCAN gives a bulk modulus of 52.7 GPa and a shear modulus of 29.8 GPa."]}, "run_times": {"this_calculation": ["r²SCAN relaxation in a fixed cell for the elastic constants, 3 runs (2 atoms, 1,024 k-points, 1 step): 3 to 11 s each on 4 vCPUs (Intel Xeon), summing to 21 s.", "HSE06 relaxation in a fixed cell for the elastic constants, 2 runs (2 atoms, 5×5×5 k-mesh, 1 step): 8 to 33 s each on 16 vCPUs (Intel Xeon).", "r²SCAN single point for the elastic constants, 4 runs (2 atoms): from 1 s (5×5×5 k-mesh) to 6 s (1,024 k-points) on 4 vCPUs (Intel Xeon), summing to 15 s.", "Together these used 13 vCPU-minutes."]}}